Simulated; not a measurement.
{"material": "amorphous Be₀.₆Zr₀.₄O₁.₄ on 4H-SiC", "family": "amorphous insulators on GaN and silicon carbide", "design": {"channel": "4H-SiC", "host": "Be", "guest": "Zr", "share": 0.4, "nitrogen": 0}, "what": "one periodic stack of amorphous Be₀.₆Zr₀.₄O₁.₄ and 4H-SiC(0001), with two interfaces", "formula": "Be27Zr18C120H24O75Si120", "method": "Quenched from the melt with the learned potential PET-MAD, and partly relaxed in r²SCAN with the channel's inner planes held. The barriers use this stack's line-up, HSE06 edges for the channel, and dielectric-dependent PBE0 edges for the vibrating glass. The channel is two mirrored halves, whose backs are capped with hydrogen and face each other across a gap.", "check_against_measurements": {"summary": "Barriers for holes were compared with 18 photoemission values from three groups, mostly of simple oxides on GaN. A change of insulator within one group's values was 0.63 eV off, against 1.03 eV for predicting no change, but among the metal oxides alone it was hardly better than predicting no change. Barriers for electrons failed the same check (1.6 eV off, no better than no change), and oxynitrides, the interface's own dipole and the other properties are unchecked.", "properties": {"barrier for holes": {"bar": "missed, with an error in a change of 0.63 eV, where 0.5 was allowed and predicting no change gives 1.03", "least_change_taken_as_resolved": "0.65 eV"}}, "failed": {"barrier for electrons": "an error in a change of 1.63 eV, against a bar of 0.50 and 1.60 for predicting no change"}}, "known_limit": "Against 12 measured cases on GaN and SiC, ten of this method's conduction edges were within about 0.8 eV, as often high as low. MgO's was about 3 eV too low, and that of an oxide of Al and Ti 1.5 eV too high. So a change in the barrier for electrons between insulators was no better than predicting none.", "caveats": ["By our own rule, a cell is partly crystallised if its cations' strongest Bragg peak is over half a perfect crystal's. Glassy ones have 0.15 to 0.4 of it, and some lie between.", "The hybrid's gaps of these glasses can miss those of real films by about 2 eV either way. Silica's is 9.9 eV against a measured 8.9 (Afanas'ev and Stesmans, 2000), and MgO's barriers on GaN are 2.3 eV for holes and 0.1 for electrons, against a measured 1.2 and 2.8 (Supardan and colleagues, 2019)."], "quench_ps": 13.8, "partly_crystallised": false, "strongest_bragg_peak_of_the_cations": 0.259, "barriers_ev": {"electrons": 0.89, "holes": 2.42}, "r2scan_gap_at_one_k_point_ev": 2.497, "largest_force_left_ev_angstrom": 0.092, "structure_from_learned_potential": {"lattice_angstrom": [[9.228, 5.328, 0.0], [-9.228, 5.328, 0.0], [0.0, 0.0, 42.809]], "sites_fractional": [["Si", 0.9978, 0.4991, 0.6385], ["Si", 0.1683, 0.8367, 0.641], ["Si", 0.9993, 0.9988, 0.6416], ["Si", 0.1627, 0.3362, 0.6412], ["Si", 0.3355, 0.6667, 0.6404], ["Si", 0.3366, 0.1697, 0.6397], ["Si", 0.4976, 0.4968, 0.6392], ["Si", 0.6681, 0.8311, 0.6413], ["Si", 0.5022, 0.0008, 0.6419], ["Si", 0.664, 0.331, 0.6383], ["Si", 0.8358, 0.6652, 0.6407], ["Si", 0.8301, 0.1693, 0.6394], ["C", 0.1675, 0.6684, 0.6265], ["C", 0.3356, 0.0013, 0.6262], ["C", 0.1659, 0.1677, 0.6274], ["C", 0.3314, 0.4987, 0.6254], ["C", 0.5021, 0.8344, 0.6267], ["C", 0.4995, 0.3331, 0.624], ["C", 0.6674, 0.6648, 0.6262], ["C", 0.8338, 0.0011, 0.6269], ["C", 0.6641, 0.1649, 0.6245], ["C", 0.8316, 0.4991, 0.6249], ["C", 0.0002, 0.834, 0.6259], ["C", 0.9985, 0.333, 0.6246], ["Si", 0.167, 0.6673, 0.5817], ["Si", 0.334, 0.0003, 0.5817], ["Si", 0.1662, 0.1668, 0.5821], ["Si", 0.3327, 0.4996, 0.5814], ["Si", 0.5006, 0.8339, 0.582], ["Si", 0.4997, 0.3331, 0.5807], ["Si", 0.6669, 0.6664, 0.5817], ["Si", 0.8335, 0.0001, 0.5819], ["Si", 0.6659, 0.166, 0.581], ["Si", 0.8328, 0.5, 0.581], ["Si", 1.0, 0.8336, 0.5817], ["Si", 0.9999, 0.3332, 0.581], ["C", 0.1667, 0.5, 0.5668], ["C", 0.3333, 0.8333, 0.5668], ["C", 0.1667, 1.0, 0.5668], ["C", 0.3333, 0.3333, 0.5668], ["C", 0.5, 0.6667, 0.5668], ["C", 0.5, 0.1667, 0.5668], ["C", 0.6667, 0.5, 0.5668], ["C", 0.8333, 0.8333, 0.5668], ["C", 0.6667, 1.0, 0.5668], ["C", 0.8333, 0.3333, 0.5668], ["C", 0.0, 0.6667, 0.5668], ["C", 0.0, 0.1667, 0.5668], ["Si", 0.1667, 0.5, 0.5225], ["Si", 0.3333, 0.8333, 0.5225], ["Si", 0.1667, 1.0, 0.5225], ["Si", 0.3333, 0.3333, 0.5225], ["Si", 0.5, 0.6667, 0.5225], ["Si", 0.5, 0.1667, 0.5225], ["Si", 0.6667, 0.5, 0.5225], ["Si", 0.8333, 0.8333, 0.5225], ["Si", 0.6667, 1.0, 0.5225], ["Si", 0.8333, 0.3333, 0.5225], ["Si", 0.0, 0.6667, 0.5225], ["Si", 0.0, 0.1667, 0.5225], ["C", 0.1667, 0.6667, 0.5078], ["C", 0.3333, 0.0, 0.5078], ["C", 0.1667, 0.1667, 0.5078], ["C", 0.3333, 0.5, 0.5078], ["C", 0.5, 0.8333, 0.5078], ["C", 0.5, 0.3333, 0.5078], ["C", 0.6667, 0.6667, 0.5078], ["C", 0.8333, 0.0, 0.5078], ["C", 0.6667, 0.1667, 0.5078], ["C", 0.8333, 0.5, 0.5078], ["C", 0.0, 0.8333, 0.5078], ["C", 0.0, 0.3333, 0.5078], ["Si", 0.1667, 0.6667, 0.4637], ["Si", 0.3333, 0.0, 0.4637], ["Si", 0.1667, 0.1667, 0.4637], ["Si", 0.3333, 0.5, 0.4637], ["Si", 0.5, 0.8333, 0.4637], ["Si", 0.5, 0.3333, 0.4637], ["Si", 0.6667, 0.6667, 0.4637], ["Si", 0.8333, 0.0, 0.4637], ["Si", 0.6667, 0.1667, 0.4637], ["Si", 0.8333, 0.5, 0.4637], ["Si", 0.0, 0.8333, 0.4637], ["Si", 0.0, 0.3333, 0.4637], ["C", 1.0, 0.5, 0.4491], ["C", 0.1667, 0.8333, 0.4491], ["C", 0.0, 0.0, 0.4491], ["C", 0.1667, 0.3333, 0.4491], ["C", 0.3333, 0.6667, 0.4491], ["C", 0.3333, 0.1667, 0.4491], ["C", 0.5, 0.5, 0.4491], ["C", 0.6667, 0.8333, 0.4491], ["C", 0.5, 1.0, 0.4491], ["C", 0.6667, 0.3333, 0.4491], ["C", 0.8333, 0.6667, 0.4491], ["C", 0.8333, 0.1667, 0.4491], ["Si", 1.0, 0.5, 0.4049], ["Si", 0.1667, 0.8333, 0.4049], ["Si", 0.0, 0.0, 0.4049], ["Si", 0.1667, 0.3333, 0.4049], ["Si", 0.3333, 0.6667, 0.4049], ["Si", 0.3333, 0.1667, 0.4049], ["Si", 0.5, 0.5, 0.4049], ["Si", 0.6667, 0.8333, 0.4049], ["Si", 0.5, 1.0, 0.4049], ["Si", 0.6667, 0.3333, 0.4049], ["Si", 0.8333, 0.6667, 0.4049], ["Si", 0.8333, 0.1667, 0.4049], ["C", 0.1667, 0.6667, 0.3901], ["C", 0.3333, 0.0, 0.3901], ["C", 0.1667, 0.1667, 0.3901], ["C", 0.3333, 0.5, 0.3901], ["C", 0.5, 0.8333, 0.3901], ["C", 0.5, 0.3333, 0.3901], ["C", 0.6667, 0.6667, 0.3901], ["C", 0.8333, 0.0, 0.3901], ["C", 0.6667, 0.1667, 0.3901], ["C", 0.8333, 0.5, 0.3901], ["C", 0.0, 0.8333, 0.3901], ["C", 0.0, 0.3333, 0.3901], ["H", 0.1667, 0.6667, 0.3652], ["H", 0.3333, 0.0, 0.3652], ["H", 0.1667, 0.1667, 0.3652], ["H", 0.3333, 0.5, 0.3652], ["H", 0.5, 0.8333, 0.3652], ["H", 0.5, 0.3333, 0.3652], ["H", 0.6667, 0.6667, 0.3652], ["H", 0.8333, 0.0, 0.3652], ["H", 0.6667, 0.1667, 0.3652], ["H", 0.8333, 0.5, 0.3652], ["H", 0.0, 0.8333, 0.3652], ["H", 0.0, 0.3333, 0.3652], ["Si", 0.0013, 0.5028, 0.9998], ["Si", 0.1693, 0.8357, 0.9993], ["Si", 0.0012, 0.0017, 0.0008], ["Si", 0.1669, 0.3367, 0.9996], ["Si", 0.3281, 0.6645, 0.9971], ["Si", 0.3368, 0.1752, 0.9975], ["Si", 0.5052, 0.5032, 0.9986], ["Si", 0.6656, 0.8349, 0.0012], ["Si", 0.5015, 0.0016, 0.9996], ["Si", 0.6714, 0.3344, 0.9975], ["Si", 0.8356, 0.6699, 0.9998], ["Si", 0.8348, 0.1658, 1.0], ["C", 0.1666, 0.6682, 0.0146], ["C", 0.3353, 0.0054, 0.0132], ["C", 0.1687, 0.1705, 0.014], ["C", 0.3353, 0.5019, 0.0131], ["C", 0.4957, 0.832, 0.0137], ["C", 0.5051, 0.336, 0.0135], ["C", 0.6688, 0.6687, 0.0147], ["C", 0.8341, 0.0009, 0.0153], ["C", 0.6685, 0.1677, 0.0138], ["C", 0.8342, 0.5017, 0.0136], ["C", 0.0021, 0.835, 0.0142], ["C", 0.0001, 0.3349, 0.0144], ["Si", 0.1669, 0.6669, 0.0585], ["Si", 0.3338, 0.0014, 0.058], ["Si", 0.1676, 0.1678, 0.0584], ["Si", 0.3337, 0.5005, 0.058], ["Si", 0.4983, 0.8326, 0.0583], ["Si", 0.501, 0.3335, 0.0579], ["Si", 0.6669, 0.6666, 0.0587], ["Si", 0.8335, 0.0003, 0.0591], ["Si", 0.6668, 0.167, 0.0584], ["Si", 0.8331, 0.5001, 0.0583], ["Si", 0.0003, 0.8333, 0.0586], ["Si", 0.0001, 0.3337, 0.0587], ["C", 0.1667, 0.5, 0.0734], ["C", 0.3333, 0.8333, 0.0734], ["C", 0.1667, 1.0, 0.0734], ["C", 0.3333, 0.3333, 0.0734], ["C", 0.5, 0.6667, 0.0734], ["C", 0.5, 0.1667, 0.0734], ["C", 0.6667, 0.5, 0.0734], ["C", 0.8333, 0.8333, 0.0734], ["C", 0.6667, 1.0, 0.0734], ["C", 0.8333, 0.3333, 0.0734], ["C", 0.0, 0.6667, 0.0734], ["C", 0.0, 0.1667, 0.0734], ["Si", 0.1667, 0.5, 0.1176], ["Si", 0.3333, 0.8333, 0.1176], ["Si", 0.1667, 1.0, 0.1176], ["Si", 0.3333, 0.3333, 0.1176], ["Si", 0.5, 0.6667, 0.1176], ["Si", 0.5, 0.1667, 0.1176], ["Si", 0.6667, 0.5, 0.1176], ["Si", 0.8333, 0.8333, 0.1176], ["Si", 0.6667, 1.0, 0.1176], ["Si", 0.8333, 0.3333, 0.1176], ["Si", 0.0, 0.6667, 0.1176], ["Si", 0.0, 0.1667, 0.1176], ["C", 0.1667, 0.6667, 0.1324], ["C", 0.3333, 0.0, 0.1324], ["C", 0.1667, 0.1667, 0.1324], ["C", 0.3333, 0.5, 0.1324], ["C", 0.5, 0.8333, 0.1324], ["C", 0.5, 0.3333, 0.1324], ["C", 0.6667, 0.6667, 0.1324], ["C", 0.8333, 0.0, 0.1324], ["C", 0.6667, 0.1667, 0.1324], ["C", 0.8333, 0.5, 0.1324], ["C", 0.0, 0.8333, 0.1324], ["C", 0.0, 0.3333, 0.1324], ["Si", 0.1667, 0.6667, 0.1765], ["Si", 0.3333, 0.0, 0.1765], ["Si", 0.1667, 0.1667, 0.1765], ["Si", 0.3333, 0.5, 0.1765], ["Si", 0.5, 0.8333, 0.1765], ["Si", 0.5, 0.3333, 0.1765], ["Si", 0.6667, 0.6667, 0.1765], ["Si", 0.8333, 0.0, 0.1765], ["Si", 0.6667, 0.1667, 0.1765], ["Si", 0.8333, 0.5, 0.1765], ["Si", 0.0, 0.8333, 0.1765], ["Si", 0.0, 0.3333, 0.1765], ["C", 1.0, 0.5, 0.191], ["C", 0.1667, 0.8333, 0.191], ["C", 0.0, 0.0, 0.191], ["C", 0.1667, 0.3333, 0.191], ["C", 0.3333, 0.6667, 0.191], ["C", 0.3333, 0.1667, 0.191], ["C", 0.5, 0.5, 0.191], ["C", 0.6667, 0.8333, 0.191], ["C", 0.5, 1.0, 0.191], ["C", 0.6667, 0.3333, 0.191], ["C", 0.8333, 0.6667, 0.191], ["C", 0.8333, 0.1667, 0.191], ["Si", 1.0, 0.5, 0.2353], ["Si", 0.1667, 0.8333, 0.2353], ["Si", 0.0, 0.0, 0.2353], ["Si", 0.1667, 0.3333, 0.2353], ["Si", 0.3333, 0.6667, 0.2353], ["Si", 0.3333, 0.1667, 0.2353], ["Si", 0.5, 0.5, 0.2353], ["Si", 0.6667, 0.8333, 0.2353], ["Si", 0.5, 1.0, 0.2353], ["Si", 0.6667, 0.3333, 0.2353], ["Si", 0.8333, 0.6667, 0.2353], ["Si", 0.8333, 0.1667, 0.2353], ["C", 0.1667, 0.6667, 0.25], ["C", 0.3333, 0.0, 0.25], ["C", 0.1667, 0.1667, 0.25], ["C", 0.3333, 0.5, 0.25], ["C", 0.5, 0.8333, 0.25], ["C", 0.5, 0.3333, 0.25], ["C", 0.6667, 0.6667, 0.25], ["C", 0.8333, 0.0, 0.25], ["C", 0.6667, 0.1667, 0.25], ["C", 0.8333, 0.5, 0.25], ["C", 0.0, 0.8333, 0.25], ["C", 0.0, 0.3333, 0.25], ["H", 0.1667, 0.6667, 0.275], ["H", 0.3333, 0.0, 0.275], ["H", 0.1667, 0.1667, 0.275], ["H", 0.3333, 0.5, 0.275], ["H", 0.5, 0.8333, 0.275], ["H", 0.5, 0.3333, 0.275], ["H", 0.6667, 0.6667, 0.275], ["H", 0.8333, 0.0, 0.275], ["H", 0.6667, 0.1667, 0.275], ["H", 0.8333, 0.5, 0.275], ["H", 0.0, 0.8333, 0.275], ["H", 0.0, 0.3333, 0.275], ["Be", 0.0489, 0.4953, 0.7358], ["Zr", 0.5468, 0.5254, 0.8731], ["O", 0.9107, 0.6396, 0.8067], ["O", 0.2225, 0.5996, 0.8202], ["O", 0.6851, 0.8231, 0.6791], ["O", 0.0019, 0.0079, 0.9627], ["O", 0.5166, 0.5027, 0.9605], ["O", 0.3484, 0.6618, 0.6781], ["O", 0.1518, 0.3424, 0.9603], ["O", 0.3508, 0.0038, 0.7361], ["O", 0.3429, 0.203, 0.9594], ["Be", 0.1554, 0.5028, 0.9452], ["O", 0.7203, 0.2004, 0.8479], ["Zr", 0.1928, 0.0189, 0.7076], ["O", 0.1786, 0.7278, 0.7668], ["O", 0.6653, 0.834, 0.9635], ["Zr", 0.9889, 0.729, 0.7644], ["O", 0.8242, 0.1951, 0.6774], ["O", 0.5393, 0.3762, 0.7267], ["O", 0.6372, 0.9747, 0.9012], ["O", 0.1103, 0.4597, 0.9092], ["O", 0.5616, 0.6974, 0.8992], ["Be", 0.2449, 0.7182, 0.7985], ["O", 0.2015, 0.5216, 0.7361], ["O", 0.9736, 0.174, 0.7756], ["Zr", 0.9271, 0.2088, 0.8263], ["O", 0.0028, 0.3821, 0.8556], ["Be", 0.5123, 0.5715, 0.7837], ["Zr", 0.4444, 0.2137, 0.757], ["O", 0.3495, 0.7693, 0.8953], ["Zr", 0.8193, 0.8343, 0.713], ["Zr", 0.8064, 0.188, 0.7574], ["Be", 0.9828, 0.9888, 0.8774], ["O", 0.8542, 0.6621, 0.6792], ["O", 0.7375, 0.9143, 0.7455], ["Be", 0.7349, 0.3277, 0.8681], ["O", 0.3748, 0.4702, 0.8026], ["O", 0.7825, 0.6674, 0.7396], ["Be", 0.6222, 0.5347, 0.7441], ["Zr", 0.3336, 0.1557, 0.886], ["O", 0.5111, 0.6082, 0.742], ["O", 0.5081, 0.0045, 0.9605], ["O", 0.1261, 0.1319, 0.8929], ["O", 0.9757, 0.8553, 0.8571], ["O", 0.0279, 0.6564, 0.8967], ["O", 0.3499, 0.1835, 0.6787], ["Be", 0.927, 0.58, 0.6959], ["O", 0.8518, 0.3382, 0.7908], ["O", 0.1435, 0.3506, 0.6795], ["O", 0.6437, 0.3151, 0.6768], ["O", 0.8905, 0.1826, 0.9037], ["Zr", 0.094, 0.079, 0.784], ["O", 0.1232, 0.9073, 0.8014], ["Be", 0.4392, 0.3551, 0.9433], ["O", 0.1751, 0.857, 0.679], ["Zr", 0.3387, 0.5225, 0.7095], ["Zr", 0.0307, 0.1575, 0.9324], ["O", 0.2415, 0.1778, 0.7409], ["O", 0.1253, 0.2178, 0.8227], ["Zr", 0.7345, 0.4316, 0.8081], ["Zr", 0.6814, 0.1514, 0.9288], ["O", 0.3177, 0.1957, 0.7956], ["O", 0.023, 0.9141, 0.74], ["O", 0.5336, 0.8443, 0.8476], ["Be", 0.0231, 0.7848, 0.8285], ["O", 0.8641, 0.0208, 0.8544], ["Zr", 0.5559, 0.0223, 0.8276], ["O", 0.2978, 0.6473, 0.9592], ["O", 0.9698, 0.585, 0.7302], ["O", 0.2056, 0.9377, 0.8985], ["O", 0.1549, 0.7761, 0.846], ["O", 0.4038, 0.3061, 0.847], ["O", 0.0065, 0.5046, 0.9609], ["O", 0.3511, 0.5378, 0.8606], ["O", 0.4788, 0.1092, 0.9085], ["O", 0.8694, 0.9339, 0.9073], ["Be", 0.9649, 0.3456, 0.8922], ["O", 0.4847, 0.4708, 0.6771], ["Be", 0.6645, 0.1808, 0.692], ["Zr", 0.1877, 0.6009, 0.8698], ["O", 0.6296, 0.1486, 0.7293], ["Be", 0.0856, 0.8077, 0.8782], ["Be", 0.8403, 0.8554, 0.8374], ["O", 0.8006, 0.3519, 0.9014], ["Be", 0.3398, 0.8615, 0.7594], ["O", 0.525, 0.0208, 0.6803], ["Be", 0.4935, 0.9845, 0.7198], ["Be", 0.5139, 0.3445, 0.6908], ["Be", 0.257, 0.9155, 0.8233], ["Be", 0.5553, 0.7825, 0.7527], ["O", 0.0018, 0.9894, 0.681], ["O", 0.8386, 0.6722, 0.9607], ["O", 0.7148, 0.04, 0.798], ["Be", 0.745, 0.9025, 0.7844], ["O", 0.6904, 0.3327, 0.9588], ["Zr", 0.8735, 0.5416, 0.9278], ["O", 0.8804, 0.9085, 0.8005], ["O", 0.3753, 0.0564, 0.843], ["O", 0.9819, 0.4874, 0.6768], ["Zr", 0.3292, 0.8956, 0.9279], ["Be", 0.5873, 0.7594, 0.8277], ["Be", 0.3022, 0.3146, 0.8187], ["O", 0.9425, 0.3311, 0.7269], ["O", 0.6085, 0.4821, 0.7807], ["Be", 0.3174, 0.535, 0.8257], ["O", 0.8358, 0.1583, 0.9613], ["O", 0.5819, 0.7513, 0.7907], ["Be", 0.9759, 0.3334, 0.6914], ["O", 0.6878, 0.4284, 0.8524], ["O", 0.3689, 0.8899, 0.7994], ["O", 0.1794, 0.839, 0.9612], ["O", 0.5556, 0.213, 0.7985], ["O", 0.437, 0.3556, 0.9068], ["Be", 0.7957, 0.0206, 0.8891], ["Zr", 0.7219, 0.7493, 0.9297], ["Be", 0.4216, 0.1977, 0.8228], ["O", 0.6809, 0.7035, 0.8424], ["O", 0.4615, 0.849, 0.7408], ["O", 0.725, 0.5811, 0.9054], ["Be", 0.5184, 0.8166, 0.8869]]}, "structure_after_r2scan": {"lattice_angstrom": [[9.228, 5.328, 0.0], [-9.228, 5.328, 0.0], [0.0, 0.0, 42.809]], "sites_fractional": [["Si", 0.9973, 0.4981, 0.6389], ["Si", 0.1679, 0.8355, 0.6413], ["Si", 0.9985, 0.9975, 0.6418], ["Si", 0.162, 0.3348, 0.6413], ["Si", 0.335, 0.6661, 0.6407], ["Si", 0.3359, 0.1684, 0.6399], ["Si", 0.4972, 0.4959, 0.6396], ["Si", 0.6676, 0.83, 0.6415], ["Si", 0.5014, 0.9992, 0.642], ["Si", 0.6636, 0.3298, 0.6387], ["Si", 0.8353, 0.664, 0.641], ["Si", 0.8293, 0.1678, 0.6395], ["C", 0.1669, 0.6673, 0.6267], ["C", 0.3351, 0.0003, 0.6264], ["C", 0.1655, 0.1667, 0.6276], ["C", 0.3312, 0.4981, 0.6257], ["C", 0.5016, 0.8332, 0.6268], ["C", 0.4993, 0.3323, 0.6243], ["C", 0.6669, 0.6638, 0.6265], ["C", 0.8332, 0.0002, 0.6271], ["C", 0.6635, 0.1639, 0.6247], ["C", 0.8311, 0.498, 0.6251], ["C", 0.9997, 0.8329, 0.6261], ["C", 0.9978, 0.3321, 0.6248], ["Si", 0.1669, 0.6671, 0.5818], ["Si", 0.334, 0.0001, 0.5818], ["Si", 0.1662, 0.1666, 0.5821], ["Si", 0.3326, 0.4994, 0.5815], ["Si", 0.5005, 0.8336, 0.582], ["Si", 0.4997, 0.333, 0.5808], ["Si", 0.6668, 0.6661, 0.5818], ["Si", 0.8334, 0.9999, 0.582], ["Si", 0.6657, 0.1658, 0.5811], ["Si", 0.8326, 0.4997, 0.5811], ["Si", 0.9999, 0.8333, 0.5818], ["Si", 0.9997, 0.333, 0.5811], ["C", 0.1667, 0.5, 0.5668], ["C", 0.3333, 0.8333, 0.5668], ["C", 0.1667, 1.0, 0.5668], ["C", 0.3333, 0.3333, 0.5668], ["C", 0.5, 0.6667, 0.5668], ["C", 0.5, 0.1667, 0.5668], ["C", 0.6667, 0.5, 0.5668], ["C", 0.8333, 0.8333, 0.5668], ["C", 0.6667, 1.0, 0.5668], ["C", 0.8333, 0.3333, 0.5668], ["C", 0.0, 0.6667, 0.5668], ["C", 0.0, 0.1667, 0.5668], ["Si", 0.1667, 0.5, 0.5225], ["Si", 0.3333, 0.8333, 0.5225], ["Si", 0.1667, 1.0, 0.5225], ["Si", 0.3333, 0.3333, 0.5225], ["Si", 0.5, 0.6667, 0.5225], ["Si", 0.5, 0.1667, 0.5225], ["Si", 0.6667, 0.5, 0.5225], ["Si", 0.8333, 0.8333, 0.5225], ["Si", 0.6667, 1.0, 0.5225], ["Si", 0.8333, 0.3333, 0.5225], ["Si", 0.0, 0.6667, 0.5225], ["Si", 0.0, 0.1667, 0.5225], ["C", 0.1667, 0.6667, 0.5078], ["C", 0.3333, 0.0, 0.5078], ["C", 0.1667, 0.1667, 0.5078], ["C", 0.3333, 0.5, 0.5078], ["C", 0.5, 0.8333, 0.5078], ["C", 0.5, 0.3333, 0.5078], ["C", 0.6667, 0.6667, 0.5078], ["C", 0.8333, 0.0, 0.5078], ["C", 0.6667, 0.1667, 0.5078], ["C", 0.8333, 0.5, 0.5078], ["C", 0.0, 0.8333, 0.5078], ["C", 0.0, 0.3333, 0.5078], ["Si", 0.1667, 0.6667, 0.4637], ["Si", 0.3333, 0.0, 0.4637], ["Si", 0.1667, 0.1667, 0.4637], ["Si", 0.3333, 0.5, 0.4637], ["Si", 0.5, 0.8333, 0.4637], ["Si", 0.5, 0.3333, 0.4637], ["Si", 0.6667, 0.6667, 0.4637], ["Si", 0.8333, 0.0, 0.4637], ["Si", 0.6667, 0.1667, 0.4637], ["Si", 0.8333, 0.5, 0.4637], ["Si", 0.0, 0.8333, 0.4637], ["Si", 0.0, 0.3333, 0.4637], ["C", 1.0, 0.5, 0.4491], ["C", 0.1667, 0.8333, 0.4491], ["C", 0.0, 0.0, 0.4491], ["C", 0.1667, 0.3333, 0.4491], ["C", 0.3333, 0.6667, 0.4491], ["C", 0.3333, 0.1667, 0.4491], ["C", 0.5, 0.5, 0.4491], ["C", 0.6667, 0.8333, 0.4491], ["C", 0.5, 1.0, 0.4491], ["C", 0.6667, 0.3333, 0.4491], ["C", 0.8333, 0.6667, 0.4491], ["C", 0.8333, 0.1667, 0.4491], ["Si", 1.0, 0.5, 0.4049], ["Si", 0.1667, 0.8333, 0.4049], ["Si", 0.0, 0.0, 0.4049], ["Si", 0.1667, 0.3333, 0.4049], ["Si", 0.3333, 0.6667, 0.4049], ["Si", 0.3333, 0.1667, 0.4049], ["Si", 0.5, 0.5, 0.4049], ["Si", 0.6667, 0.8333, 0.4049], ["Si", 0.5, 1.0, 0.4049], ["Si", 0.6667, 0.3333, 0.4049], ["Si", 0.8333, 0.6667, 0.4049], ["Si", 0.8333, 0.1667, 0.4049], ["C", 0.1667, 0.6667, 0.3901], ["C", 0.3333, 0.0, 0.3901], ["C", 0.1667, 0.1667, 0.3901], ["C", 0.3333, 0.5, 0.3901], ["C", 0.5, 0.8333, 0.3901], ["C", 0.5, 0.3333, 0.3901], ["C", 0.6667, 0.6667, 0.3901], ["C", 0.8333, 0.0, 0.3901], ["C", 0.6667, 0.1667, 0.3901], ["C", 0.8333, 0.5, 0.3901], ["C", 0.0, 0.8333, 0.3901], ["C", 0.0, 0.3333, 0.3901], ["H", 0.1667, 0.6667, 0.3652], ["H", 0.3333, 0.0, 0.3652], ["H", 0.1667, 0.1667, 0.3652], ["H", 0.3333, 0.5, 0.3652], ["H", 0.5, 0.8333, 0.3652], ["H", 0.5, 0.3333, 0.3652], ["H", 0.6667, 0.6667, 0.3652], ["H", 0.8333, 0.0, 0.3652], ["H", 0.6667, 0.1667, 0.3652], ["H", 0.8333, 0.5, 0.3652], ["H", 0.0, 0.8333, 0.3652], ["H", 0.0, 0.3333, 0.3652], ["Si", 0.0006, 0.502, 0.0001], ["Si", 0.1692, 0.8352, 0.9996], ["Si", 0.001, 0.0013, 0.0012], ["Si", 0.1659, 0.335, 0.0001], ["Si", 0.327, 0.6632, 0.9974], ["Si", 0.3359, 0.1743, 0.9981], ["Si", 0.5042, 0.502, 0.9988], ["Si", 0.6653, 0.8338, 0.0015], ["Si", 0.5005, 0.0001, 0.9999], ["Si", 0.6706, 0.3332, 0.9978], ["Si", 0.8348, 0.6687, 0.0], ["Si", 0.8337, 0.1649, 0.0005], ["C", 0.1661, 0.6675, 0.0147], ["C", 0.335, 0.0047, 0.0134], ["C", 0.168, 0.1694, 0.0144], ["C", 0.3349, 0.5009, 0.0132], ["C", 0.4954, 0.8309, 0.0138], ["C", 0.5047, 0.3355, 0.0136], ["C", 0.6681, 0.6675, 0.0147], ["C", 0.8335, 0.0, 0.0155], ["C", 0.6674, 0.1665, 0.014], ["C", 0.8336, 0.5008, 0.0138], ["C", 0.0017, 0.8343, 0.0142], ["C", 0.9994, 0.3343, 0.0146], ["Si", 0.1667, 0.6668, 0.0585], ["Si", 0.3337, 0.0012, 0.0581], ["Si", 0.1674, 0.1676, 0.0586], ["Si", 0.3337, 0.5003, 0.058], ["Si", 0.4981, 0.8322, 0.0583], ["Si", 0.5011, 0.3335, 0.058], ["Si", 0.6668, 0.6663, 0.0587], ["Si", 0.8333, 0.0001, 0.0591], ["Si", 0.6665, 0.1667, 0.0584], ["Si", 0.833, 0.4999, 0.0584], ["Si", 0.0003, 0.8332, 0.0586], ["Si", 0.9998, 0.3335, 0.0587], ["C", 0.1667, 0.5, 0.0734], ["C", 0.3333, 0.8333, 0.0734], ["C", 0.1667, 1.0, 0.0734], ["C", 0.3333, 0.3333, 0.0734], ["C", 0.5, 0.6667, 0.0734], ["C", 0.5, 0.1667, 0.0734], ["C", 0.6667, 0.5, 0.0734], ["C", 0.8333, 0.8333, 0.0734], ["C", 0.6667, 1.0, 0.0734], ["C", 0.8333, 0.3333, 0.0734], ["C", 0.0, 0.6667, 0.0734], ["C", 0.0, 0.1667, 0.0734], ["Si", 0.1667, 0.5, 0.1176], ["Si", 0.3333, 0.8333, 0.1176], ["Si", 0.1667, 1.0, 0.1176], ["Si", 0.3333, 0.3333, 0.1176], ["Si", 0.5, 0.6667, 0.1176], ["Si", 0.5, 0.1667, 0.1176], ["Si", 0.6667, 0.5, 0.1176], ["Si", 0.8333, 0.8333, 0.1176], ["Si", 0.6667, 1.0, 0.1176], ["Si", 0.8333, 0.3333, 0.1176], ["Si", 0.0, 0.6667, 0.1176], ["Si", 0.0, 0.1667, 0.1176], ["C", 0.1667, 0.6667, 0.1324], ["C", 0.3333, 0.0, 0.1324], ["C", 0.1667, 0.1667, 0.1324], ["C", 0.3333, 0.5, 0.1324], ["C", 0.5, 0.8333, 0.1324], ["C", 0.5, 0.3333, 0.1324], ["C", 0.6667, 0.6667, 0.1324], ["C", 0.8333, 0.0, 0.1324], ["C", 0.6667, 0.1667, 0.1324], ["C", 0.8333, 0.5, 0.1324], ["C", 0.0, 0.8333, 0.1324], ["C", 0.0, 0.3333, 0.1324], ["Si", 0.1667, 0.6667, 0.1765], ["Si", 0.3333, 0.0, 0.1765], ["Si", 0.1667, 0.1667, 0.1765], ["Si", 0.3333, 0.5, 0.1765], ["Si", 0.5, 0.8333, 0.1765], ["Si", 0.5, 0.3333, 0.1765], ["Si", 0.6667, 0.6667, 0.1765], ["Si", 0.8333, 0.0, 0.1765], ["Si", 0.6667, 0.1667, 0.1765], ["Si", 0.8333, 0.5, 0.1765], ["Si", 0.0, 0.8333, 0.1765], ["Si", 0.0, 0.3333, 0.1765], ["C", 1.0, 0.5, 0.191], ["C", 0.1667, 0.8333, 0.191], ["C", 0.0, 0.0, 0.191], ["C", 0.1667, 0.3333, 0.191], ["C", 0.3333, 0.6667, 0.191], ["C", 0.3333, 0.1667, 0.191], ["C", 0.5, 0.5, 0.191], ["C", 0.6667, 0.8333, 0.191], ["C", 0.5, 1.0, 0.191], ["C", 0.6667, 0.3333, 0.191], ["C", 0.8333, 0.6667, 0.191], ["C", 0.8333, 0.1667, 0.191], ["Si", 1.0, 0.5, 0.2353], ["Si", 0.1667, 0.8333, 0.2353], ["Si", 0.0, 0.0, 0.2353], ["Si", 0.1667, 0.3333, 0.2353], ["Si", 0.3333, 0.6667, 0.2353], ["Si", 0.3333, 0.1667, 0.2353], ["Si", 0.5, 0.5, 0.2353], ["Si", 0.6667, 0.8333, 0.2353], ["Si", 0.5, 1.0, 0.2353], ["Si", 0.6667, 0.3333, 0.2353], ["Si", 0.8333, 0.6667, 0.2353], ["Si", 0.8333, 0.1667, 0.2353], ["C", 0.1667, 0.6667, 0.25], ["C", 0.3333, 0.0, 0.25], ["C", 0.1667, 0.1667, 0.25], ["C", 0.3333, 0.5, 0.25], ["C", 0.5, 0.8333, 0.25], ["C", 0.5, 0.3333, 0.25], ["C", 0.6667, 0.6667, 0.25], ["C", 0.8333, 0.0, 0.25], ["C", 0.6667, 0.1667, 0.25], ["C", 0.8333, 0.5, 0.25], ["C", 0.0, 0.8333, 0.25], ["C", 0.0, 0.3333, 0.25], ["H", 0.1667, 0.6667, 0.275], ["H", 0.3333, 0.0, 0.275], ["H", 0.1667, 0.1667, 0.275], ["H", 0.3333, 0.5, 0.275], ["H", 0.5, 0.8333, 0.275], ["H", 0.5, 0.3333, 0.275], ["H", 0.6667, 0.6667, 0.275], ["H", 0.8333, 0.0, 0.275], ["H", 0.6667, 0.1667, 0.275], ["H", 0.8333, 0.5, 0.275], ["H", 0.0, 0.8333, 0.275], ["H", 0.0, 0.3333, 0.275], ["Be", 0.0472, 0.4907, 0.736], ["Zr", 0.5415, 0.5149, 0.8732], ["O", 0.9055, 0.6359, 0.8067], ["O", 0.2147, 0.5903, 0.8201], ["O", 0.6832, 0.8213, 0.6794], ["O", 0.0031, 0.0098, 0.9632], ["O", 0.5163, 0.5019, 0.9605], ["O", 0.346, 0.6623, 0.6786], ["O", 0.1505, 0.3399, 0.9609], ["O", 0.348, 0.9991, 0.7366], ["O", 0.3421, 0.2033, 0.9603], ["Be", 0.1523, 0.4988, 0.9454], ["O", 0.7131, 0.1859, 0.8492], ["Zr", 0.1904, 0.0165, 0.7073], ["O", 0.1733, 0.7227, 0.7671], ["O", 0.6646, 0.8312, 0.9638], ["Zr", 0.984, 0.7239, 0.7644], ["O", 0.8225, 0.1924, 0.6776], ["O", 0.5371, 0.3708, 0.7268], ["O", 0.629, 0.9614, 0.9026], ["O", 0.1043, 0.4479, 0.9096], ["O", 0.5518, 0.6841, 0.8994], ["Be", 0.2377, 0.7106, 0.7987], ["O", 0.2005, 0.5183, 0.7367], ["O", 0.9708, 0.169, 0.7765], ["Zr", 0.922, 0.1953, 0.8272], ["O", 0.9952, 0.3705, 0.8559], ["Be", 0.5046, 0.5641, 0.7832], ["Zr", 0.4421, 0.2095, 0.7574], ["O", 0.3429, 0.7565, 0.8953], ["Zr", 0.8169, 0.8292, 0.7128], ["Zr", 0.8056, 0.1841, 0.7575], ["Be", 0.9766, 0.9764, 0.8791], ["O", 0.8524, 0.6596, 0.6796], ["O", 0.7349, 0.9072, 0.746], ["Be", 0.7339, 0.3189, 0.8679], ["O", 0.3684, 0.462, 0.8026], ["O", 0.7779, 0.6623, 0.7401], ["Be", 0.6174, 0.5291, 0.744], ["Zr", 0.3295, 0.146, 0.8863], ["O", 0.5059, 0.6018, 0.7423], ["O", 0.5062, 0.0007, 0.9609], ["O", 0.1216, 0.1209, 0.8939], ["O", 0.9711, 0.8461, 0.8579], ["O", 0.0239, 0.6469, 0.8971], ["O", 0.3486, 0.1816, 0.6791], ["Be", 0.9225, 0.5746, 0.6963], ["O", 0.8428, 0.3321, 0.7904], ["O", 0.1421, 0.3481, 0.6798], ["O", 0.6427, 0.3126, 0.6772], ["O", 0.8826, 0.1716, 0.904], ["Zr", 0.0919, 0.0742, 0.7841], ["O", 0.1191, 0.9024, 0.8021], ["Be", 0.4371, 0.3526, 0.9435], ["O", 0.1748, 0.8551, 0.6793], ["Zr", 0.3344, 0.5195, 0.7089], ["Zr", 0.0289, 0.1562, 0.9329], ["O", 0.2399, 0.1722, 0.7415], ["O", 0.1218, 0.2084, 0.8237], ["Zr", 0.7296, 0.4275, 0.8077], ["Zr", 0.6781, 0.1442, 0.929], ["O", 0.3146, 0.1892, 0.7961], ["O", 0.0205, 0.9094, 0.74], ["O", 0.5301, 0.8363, 0.8479], ["Be", 0.0186, 0.7786, 0.8286], ["O", 0.8584, 0.0099, 0.8555], ["Zr", 0.5509, 0.0134, 0.8275], ["O", 0.2958, 0.6457, 0.9594], ["O", 0.9646, 0.5776, 0.7307], ["O", 0.2041, 0.9277, 0.8987], ["O", 0.1501, 0.7682, 0.8458], ["O", 0.4026, 0.3003, 0.8471], ["O", 0.0052, 0.5029, 0.9611], ["O", 0.3424, 0.5263, 0.8604], ["O", 0.4751, 0.1023, 0.9092], ["O", 0.8621, 0.9227, 0.9083], ["Be", 0.9575, 0.3352, 0.8924], ["O", 0.484, 0.4695, 0.6777], ["Be", 0.6626, 0.1767, 0.692], ["Zr", 0.1813, 0.5891, 0.8698], ["O", 0.6285, 0.143, 0.7294], ["Be", 0.0833, 0.7979, 0.8784], ["Be", 0.836, 0.8475, 0.8379], ["O", 0.7977, 0.3443, 0.9014], ["Be", 0.3349, 0.8558, 0.7595], ["O", 0.5232, 0.0177, 0.6805], ["Be", 0.4906, 0.9801, 0.72], ["Be", 0.5133, 0.3426, 0.6908], ["Be", 0.2529, 0.9094, 0.8235], ["Be", 0.5522, 0.7772, 0.7528], ["O", 0.0008, 0.9882, 0.6812], ["O", 0.8351, 0.6674, 0.9608], ["O", 0.712, 0.0335, 0.7981], ["Be", 0.7418, 0.8972, 0.7846], ["O", 0.6902, 0.3307, 0.959], ["Zr", 0.8667, 0.5332, 0.9282], ["O", 0.8766, 0.9043, 0.8014], ["O", 0.3706, 0.049, 0.8434], ["O", 0.9797, 0.4843, 0.6772], ["Zr", 0.3277, 0.8849, 0.9284], ["Be", 0.582, 0.7501, 0.8278], ["Be", 0.299, 0.3069, 0.8191], ["O", 0.9434, 0.3267, 0.7271], ["O", 0.601, 0.4751, 0.7806], ["Be", 0.3084, 0.5246, 0.8255], ["O", 0.8337, 0.1571, 0.9617], ["O", 0.5777, 0.7447, 0.7909], ["Be", 0.9736, 0.3302, 0.6913], ["O", 0.6874, 0.4201, 0.8523], ["O", 0.3627, 0.8816, 0.7997], ["O", 0.181, 0.8386, 0.9616], ["O", 0.5506, 0.2061, 0.7991], ["O", 0.4329, 0.3481, 0.907], ["Be", 0.7884, 0.0079, 0.8902], ["Zr", 0.7106, 0.7375, 0.9303], ["Be", 0.4188, 0.1904, 0.823], ["O", 0.6766, 0.6953, 0.8427], ["O", 0.4588, 0.8448, 0.7414], ["O", 0.7188, 0.5713, 0.9058], ["Be", 0.5116, 0.8051, 0.887]]}, "definitions": "The barrier for holes is the channel's valence edge less the insulator's, and that for electrons is the insulator's conduction edge less the channel's. By our own rule, the glass's valence edge passes over one filled level for every 20 anions, which in oxides usually puts it 0.2 to 0.7 eV under the highest, and with nitrogen can put it further. Its conduction edge passes over up to as many empty levels that are spread over fewer than ten atoms.", "run_times": ["r²SCAN and HSE06 on the channel's crystal (8 atoms): 8 s on 16 vCPUs (Intel Xeon).", "melt, quench and vibrations of the glass with PET-MAD, 6 runs (120 atoms): 2,564 to 3,360 s each on 4 vCPUs (AMD EPYC).", "r²SCAN relaxation of the glass in the DFT code, 6 runs (120 atoms): 174 to 343 s each on 16 vCPUs (AMD EPYC, Intel Xeon).", "levels of the glass in the DFT code, once with HSE06 and twice with dielectric-dependent PBE0, 6 runs (120 atoms): 174 to 747 s each on 16 vCPUs (AMD EPYC, Intel Xeon).", "melt and quench of the insulator on the channel with PET-MAD, 10 runs (288 atoms): 1,456 to 3,113 s each on 16 vCPUs (AMD EPYC).", "r²SCAN relaxation of the stack in the DFT code, 10 runs (384 atoms): 166 to 256 s each on 16 vCPUs (AMD EPYC, Intel Xeon)."]}